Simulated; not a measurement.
{"material": "amorphous SiO₂/largely crystalline HfO₂ with an oxide layer of 75% U and 25% Be", "family": "dipole layers between amorphous silica and largely crystalline hafnia", "design": {"dopant": "Be", "codopant": "U", "share": 75}, "added_cations_1e14_per_cm2": {"Be": 1.81, "U": 5.44}, "method": "Learned potentials made this structure. NEP89 quenched the two films, and PET-MAD relaxed them, and then, with every mass set to 25 u, melted the middle of the stack at 5000 K, held it at 3200 K for 4.5 ps, cooled it to 1400 K in 9 ps and then to 100 K, and relaxed it. r²SCAN at 500 eV (PAW, Γ point, dipole correction) then relaxed it for up to 12 steps, towards 0.12 eV/Å. Atoms tagged 0 stayed where the potentials put them, and those tagged 2 moved as one body. The undoped stacks' and crystalline oxides' values were calculated beforehand in the DFT code, with the same PAW files. A threshold shift is the vacuum step of a blank, which is the same stack with a layer of HfO₂, less this stack's.", "check_against_measurements": "This method missed its check: for six elements, differences between mean shifts were 0.32 V off, where 0.25 was allowed and predicting no change gives 0.44. That supports a large change's direction, and not its size. The other quantities are unchecked. No measured shift was compared for Be. No measured shift was compared for U.", "limits": "There is no silicon channel, gate metal or fixed charge, and the layer was put at the interface by hand. The potentials have no explicit long-range electrostatics. PET-MAD's energies favour large dipoles more than r²SCAN's do, so it probably exaggerates differences between layers. The slab's free faces can set its gap. The melt's height is fixed by an assumed volume for each oxide, which the added thickness mostly repeats.", "note": "This is one small glass. Its step scatters from glass to glass by 0.6 to 1.2 V, depending on the layer, so only the mean of many is a prediction. A state's shares are as the DFT code divides it among the atoms, and another division would give other shares.", "zero_of_the_shifts": "The blank only adds HfO₂ to HfO₂, which should shift nothing, yet its vacuum step lies 0.26 ± 0.05 V from that of the stack with no layer, for an unknown cause. So the zero of these shifts is unsure by about that much, and those from the blank were mostly more negative than the measured ones. This layer's mean shift is negative from the blank and positive from the stack with no layer, so the calculation doesn't show which way it moves a threshold.", "threshold_shift_of_all_cells_V": {"mean": -0.044, "standard_error": 0.062, "cells": 123, "mean_from_the_stack_with_no_layer": 0.228}, "r2SCAN": {"vacuum_step_hafnia_less_silica_eV": -1.925, "slab_gap_eV": 1.181, "highest_filled_state_shares": {"Si": 0.04, "O": 0.93, "Hf": 0.0, "Be": 0.01, "U": 0.02}, "lowest_empty_state_shares": {"Si": 0.0, "O": 0.1, "Hf": 0.01, "Be": 0.0, "U": 0.9}, "threshold_shift_V": 1.074, "largest_force_left_eV_per_angstrom": 0.085, "dopants": {"Be": {"effective_coordination_number": 3.64, "oxygen_bond_angstrom": 1.6, "share_of_its_oxygens_on_Si": 0.43, "share_of_its_oxygens_on_Hf": 0.29}, "U": {"effective_coordination_number": 4.27, "oxygen_bond_angstrom": 1.996, "share_of_its_oxygens_on_Si": 0.23, "share_of_its_oxygens_on_Hf": 0.5}}, "Si_O_Si_bridges": 41, "oxygens_on_one_Si": 14, "O_O_bonds": 0}, "structure_from_the_learned_potentials": {"cell_angstrom": [10.5, 10.5, 30.0], "elements": "Si O Si O O O O O O Si O O O O Si Si O Si O Si O O O O Si O Si Si O O Si O O Si Si Si O O O Si O Si O O O Si Si Si Si O O O O O O O O O O O Si Si O O Si O O Si O O O O O O O Hf Hf O O Hf O O O Hf O O Hf O Hf O O Hf O Hf O O Hf Hf O O Hf O O Hf O O O O Hf Hf Hf O O O O O Hf O Hf O O O O O O O O Hf Hf O O O Hf Hf Hf O O O O O O Hf Hf O Be O O O U U O O O O U O O U O O O U O O O U O O O Be O O", "tags": "0001010000110101000111100111100111110110010100100001100100011101111000111121211111212121212121111122121121212222111221222221121112212212122212221111111111111111111111111111", "positions_angstrom": [[9.522, 5.212, 6.578], [1.116, 10.161, 7.788], [8.882, 2.516, 6.571], [6.304, 5.048, 15.386], [2.77, 6.05, 5.745], [7.381, 6.964, 11.212], [8.828, 3.955, 5.794], [6.67, 3.954, 9.144], [2.35, 8.626, 5.863], [1.227, 9.735, 6.198], [6.615, 8.206, 17.102], [9.269, 5.825, 12.628], [7.623, 1.512, 6.304], [4.202, 8.381, 10.173], [9.323, 7.994, 6.517], [3.355, 4.496, 9.384], [2.025, 3.406, 5.483], [4.542, 7.228, 9.028], [2.175, 1.933, 7.534], [9.705, 4.595, 13.572], [8.498, 1.232, 10.58], [0.188, 1.302, 9.297], [0.479, 3.941, 12.772], [5.944, 7.46, 8.21], [6.15, 8.318, 6.83], [0.775, 9.657, 16.789], [7.812, 0.119, 14.378], [10.465, 8.128, 9.514], [2.714, 0.196, 9.7], [8.635, 5.38, 7.945], [1.447, 2.0, 6.076], [7.714, 1.103, 13.058], [6.13, 2.037, 11.043], [3.528, 2.259, 13.656], [8.787, 6.093, 11.129], [1.926, 4.45, 12.15], [1.71, 0.561, 5.355], [4.22, 3.152, 9.639], [2.342, 9.202, 11.927], [3.375, 7.465, 6.314], [9.518, 6.581, 5.735], [7.224, 0.929, 11.522], [7.717, 8.217, 6.41], [4.357, 5.766, 9.661], [3.365, 7.484, 7.939], [2.111, 4.739, 6.459], [9.756, 9.409, 16.28], [8.258, 4.146, 8.92], [6.875, 0.624, 7.47], [3.033, 4.495, 7.754], [9.944, 7.774, 8.024], [6.96, 9.318, 14.108], [3.027, 3.371, 12.577], [5.924, 9.937, 6.922], [8.842, 2.826, 8.169], [9.753, 9.48, 10.025], [4.935, 7.755, 5.858], [0.576, 4.932, 6.957], [10.242, 9.147, 5.829], [1.565, 8.248, 9.649], [9.287, 0.406, 9.452], [5.755, 2.668, 9.588], [5.98, 1.523, 8.462], [9.966, 6.924, 10.434], [2.68, 9.166, 10.404], [8.749, 4.627, 10.386], [3.167, 0.79, 13.291], [1.67, 0.915, 8.686], [10.326, 1.927, 6.199], [8.086, 10.448, 8.315], [2.126, 4.554, 10.481], [1.729, 7.208, 16.263], [8.771, 10.017, 17.434], [8.367, 1.073, 21.012], [1.511, 4.728, 24.64], [1.799, 0.045, 19.015], [8.516, 6.173, 23.11], [8.517, 3.639, 20.816], [0.069, 1.98, 16.349], [10.394, 7.374, 20.465], [2.166, 5.922, 12.848], [6.451, 9.352, 19.492], [6.76, 2.338, 22.634], [6.645, 2.522, 20.53], [1.505, 2.285, 24.577], [5.007, 6.749, 21.014], [3.26, 3.58, 24.216], [1.683, 0.966, 20.865], [6.761, 3.587, 24.22], [7.42, 1.578, 18.688], [5.014, 9.979, 24.637], [10.258, 2.516, 20.449], [10.258, 7.58, 22.619], [3.122, 7.785, 20.445], [10.258, 0.884, 19.087], [8.818, 8.736, 20.444], [8.276, 10.347, 19.384], [3.213, 2.652, 20.435], [6.764, 10.307, 22.823], [8.517, 9.985, 24.634], [6.713, 3.102, 14.845], [3.264, 5.051, 22.825], [1.426, 4.421, 17.033], [6.963, 7.754, 20.569], [10.261, 10.306, 22.813], [9.327, 10.195, 14.908], [3.259, 2.33, 22.629], [6.622, 4.014, 19.08], [5.014, 0.922, 23.114], [10.264, 8.834, 24.203], [1.512, 0.919, 23.102], [10.253, 2.334, 22.623], [2.797, 1.724, 18.57], [3.196, 9.482, 17.126], [3.61, 9.514, 19.615], [8.512, 2.292, 24.586], [5.014, 6.17, 23.113], [8.391, 5.727, 17.181], [3.266, 8.833, 24.207], [6.774, 7.586, 22.628], [3.268, 7.579, 22.624], [3.266, 10.303, 22.816], [5.008, 4.731, 24.645], [5.019, 1.356, 20.915], [1.227, 8.704, 19.82], [1.514, 7.537, 24.572], [3.936, 6.988, 18.755], [0.232, 6.073, 16.779], [8.411, 5.0, 19.286], [8.524, 7.542, 24.585], [6.763, 5.058, 22.831], [4.568, 7.605, 15.853], [8.512, 0.926, 23.108], [1.513, 6.165, 23.106], [5.081, 5.269, 19.498], [5.007, 2.288, 24.59], [8.549, 6.3, 20.963], [5.019, 7.538, 24.583], [8.514, 4.736, 24.641], [10.263, 5.052, 22.82], [9.692, 3.499, 18.643], [6.769, 8.835, 24.213], [10.26, 3.582, 24.212], [1.515, 9.979, 24.627], [3.001, 9.802, 13.181], [2.698, 2.57, 15.072], [7.743, 3.367, 16.675], [1.422, 3.526, 20.604], [4.89, 8.698, 17.593], [8.959, 2.0, 17.171], [1.616, 6.46, 21.009], [6.708, 9.893, 11.339], [6.776, 6.467, 19.116], [4.926, 3.888, 20.94], [7.664, 6.479, 15.594], [3.552, 4.186, 18.816], [3.472, 5.19, 15.236], [3.213, 6.884, 14.422], [7.407, 6.965, 13.88], [5.112, 2.58, 13.879], [4.873, 2.925, 16.627], [3.11, 3.445, 16.84], [7.342, 1.201, 15.524], [4.577, 9.122, 13.082], [2.484, 8.804, 14.529], [5.997, 8.176, 12.309], [10.176, 6.297, 18.795], [8.393, 3.684, 13.879], [9.493, 7.803, 16.113], [1.965, 8.851, 16.108], [10.017, 5.318, 15.033], [4.954, 6.627, 12.992]]}, "structure_after_r2SCAN": {"cell_angstrom": [10.5, 10.5, 30.0], "elements": "Si O Si O O O O O O Si O O O O Si Si O Si O Si O O O O Si O Si Si O O Si O O Si Si Si O O O Si O Si O O O Si Si Si Si O O O O O O O O O O O Si Si O O Si O O Si O O O O O O O Hf Hf O O Hf O O O Hf O O Hf O Hf O O Hf O Hf O O Hf Hf O O Hf O O Hf O O O O Hf Hf Hf O O O O O Hf O Hf O O O O O O O O Hf Hf O O O Hf Hf Hf O O O O O O Hf Hf O Be O O O U U O O O O U O O U O O O U O O O U O O O Be O O", "tags": "0001010000110101000111100111100111110110010100100001100100011101111000111121211111212121212121111122121121212222111221222221121112212212122212221111111111111111111111111111", "positions_angstrom": [[9.522, 5.212, 6.578], [1.116, 10.161, 7.788], [8.882, 2.516, 6.571], [6.601, 5.003, 15.459], [2.77, 6.05, 5.745], [7.544, 6.956, 11.222], [8.828, 3.955, 5.794], [6.67, 3.954, 9.144], [2.35, 8.626, 5.863], [1.227, 9.735, 6.198], [6.91, 7.974, 16.96], [9.451, 5.827, 12.621], [7.623, 1.512, 6.304], [4.222, 8.382, 10.169], [9.323, 7.994, 6.517], [3.402, 4.485, 9.346], [2.025, 3.406, 5.483], [4.542, 7.228, 9.028], [2.175, 1.933, 7.534], [9.928, 4.542, 13.476], [8.517, 1.243, 10.543], [0.196, 1.289, 9.303], [0.621, 3.847, 12.625], [5.944, 7.46, 8.21], [6.15, 8.318, 6.83], [1.023, 9.607, 16.499], [7.96, 0.072, 14.271], [10.5, 8.135, 9.496], [2.755, 0.219, 9.67], [8.635, 5.38, 7.945], [1.447, 2.0, 6.076], [7.826, 1.12, 13.007], [6.145, 2.025, 11.035], [3.81, 2.202, 13.548], [8.93, 6.061, 11.12], [2.081, 4.355, 12.076], [1.71, 0.561, 5.355], [4.241, 3.137, 9.615], [2.368, 9.281, 11.895], [3.375, 7.465, 6.314], [9.518, 6.581, 5.735], [7.256, 0.931, 11.484], [7.717, 8.217, 6.41], [4.385, 5.76, 9.651], [3.365, 7.484, 7.939], [2.111, 4.739, 6.459], [10.016, 9.268, 16.048], [8.258, 4.146, 8.92], [6.875, 0.624, 7.47], [3.033, 4.495, 7.754], [9.944, 7.774, 8.024], [6.937, 9.39, 13.978], [3.162, 3.248, 12.49], [5.924, 9.937, 6.922], [8.842, 2.826, 8.169], [9.748, 9.461, 10.031], [4.935, 7.755, 5.858], [0.576, 4.932, 6.957], [10.242, 9.147, 5.829], [1.595, 8.287, 9.634], [9.297, 0.388, 9.433], [5.772, 2.662, 9.582], [5.98, 1.523, 8.462], [10.088, 6.886, 10.405], [2.719, 9.199, 10.376], [8.79, 4.606, 10.388], [3.575, 0.689, 13.266], [1.67, 0.915, 8.686], [10.326, 1.927, 6.199], [8.086, 10.448, 8.315], [2.18, 4.51, 10.434], [2.092, 7.13, 16.148], [9.113, 9.889, 17.26], [9.082, 0.936, 20.849], [2.22, 4.586, 24.483], [2.312, -0.08, 18.75], [9.226, 6.031, 22.953], [9.208, 3.502, 20.693], [0.191, 2.031, 15.802], [11.099, 7.242, 20.309], [2.378, 5.804, 12.802], [7.134, 9.197, 19.439], [7.468, 2.196, 22.477], [7.295, 2.399, 20.401], [2.214, 2.143, 24.42], [5.695, 6.597, 20.846], [3.969, 3.439, 24.059], [2.373, 0.818, 20.679], [7.47, 3.446, 24.063], [8.023, 1.458, 18.571], [5.723, 9.837, 24.48], [10.909, 2.35, 20.272], [10.967, 7.438, 22.462], [3.814, 7.647, 20.329], [10.893, 0.713, 18.862], [9.546, 8.581, 20.228], [8.876, 10.173, 19.259], [3.837, 2.476, 20.268], [7.473, 10.165, 22.666], [9.226, 9.843, 24.477], [6.944, 3.011, 14.812], [3.973, 4.91, 22.668], [1.909, 4.28, 16.98], [7.665, 7.582, 20.415], [10.97, 10.165, 22.656], [9.44, 9.974, 14.683], [3.968, 2.188, 22.472], [7.289, 3.87, 18.956], [5.724, 0.78, 22.957], [10.973, 8.692, 24.046], [2.221, 0.777, 22.945], [10.962, 2.192, 22.466], [3.363, 1.598, 18.374], [3.392, 9.429, 17.061], [4.395, 9.323, 19.323], [9.222, 2.15, 24.429], [5.724, 6.028, 22.956], [9.027, 5.502, 17.075], [3.975, 8.691, 24.05], [7.484, 7.444, 22.471], [3.977, 7.437, 22.467], [3.975, 10.161, 22.659], [5.717, 4.589, 24.488], [5.708, 1.199, 20.758], [1.964, 8.593, 19.688], [2.223, 7.395, 24.415], [4.561, 6.852, 18.604], [0.702, 5.87, 16.646], [9.086, 4.849, 19.17], [9.233, 7.4, 24.428], [7.472, 4.916, 22.674], [4.797, 7.666, 15.724], [9.221, 0.784, 22.951], [2.222, 6.023, 22.949], [5.754, 5.12, 19.335], [5.716, 2.146, 24.433], [9.268, 6.165, 20.827], [5.728, 7.396, 24.426], [9.222, 4.594, 24.484], [10.972, 4.91, 22.663], [10.285, 3.3, 18.464], [7.478, 8.693, 24.056], [10.969, 3.44, 24.055], [2.224, 9.837, 24.47], [3.102, 9.756, 13.146], [3.046, 2.489, 15.019], [8.197, 3.289, 16.489], [2.078, 3.376, 20.433], [5.218, 8.626, 17.443], [9.367, 1.867, 17.008], [2.338, 6.33, 20.839], [6.746, 9.888, 11.324], [7.472, 6.3, 18.974], [5.562, 3.745, 20.763], [8.107, 6.258, 15.561], [4.203, 4.051, 18.622], [3.781, 5.185, 15.176], [3.488, 6.846, 14.264], [7.581, 7.038, 14.009], [5.363, 2.641, 13.734], [5.38, 2.77, 16.438], [3.616, 3.365, 16.718], [7.59, 1.111, 15.475], [4.583, 8.813, 13.021], [2.631, 8.763, 14.419], [6.194, 8.122, 12.331], [10.81, 6.155, 18.669], [8.557, 3.75, 13.832], [9.832, 7.647, 15.961], [2.238, 8.778, 15.973], [10.434, 5.192, 14.897], [5.211, 6.472, 12.948]]}, "run_times": ["melt and quench of 2 cells with the learned potential PET-MAD, 64 runs (172 atoms): 2,895 to 4,950 s each on 4 vCPUs (AMD EPYC, Intel Xeon).", "r²SCAN relaxation, 128 runs (172 atoms): 465 to 4,455 s each on 16 vCPUs (AMD EPYC, Intel Xeon).", "HSE06 single point, 4 runs (172 atoms): 569 to 924 s each on 16 vCPUs (AMD EPYC)."]}